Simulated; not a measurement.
{"material": "amorphous In₇₄Si₂₆ oxide", "nominal_atomic_percent": {"In": 28.14, "O": 61.98, "Si": 9.89}, "how_its_cells_were_made": "The learned potential PET-MAD-S 1.6 cooled 6 melts of about 100 atoms (starting temperature 3400 to 4000 K) at 76 to 88 K/ps, with its pressure corrected to DFT's, to 45% of their starting temperature, and then to 300 K in a few ps. VASP, in r²SCAN+rVV10 without spin, then relaxed each glass's atoms and volume at 0 K. Springs kept the hot anions from pairing. So fast a quench leaves more disorder than a real glass has, and the composition may really crystallise or unmix.", "cell": "Number 5 of 6. One cell's values scatter about the glass's.", "atoms_in_the_cell": {"In": 28, "O": 60, "Si": 9}, "structure": {"method": "A learned potential's quench, last relaxed in r²SCAN+rVV10 by our DFT code.", "cubic_cell_side_angstrom": 10.646, "positions_angstrom": {"In": [[8.9, 0.35, 2.71], [7.64, 4.07, 3.45], [2.44, 0.8, 7.34], [4.17, 4.76, 3.83], [8.69, 7.42, 2.86], [5.68, 9.72, 6.05], [4.99, 1.85, 4.48], [8.06, 3.95, 6.95], [1.46, 2.09, 3.85], [6.19, 7.37, 8.49], [0.83, 5.3, 3.73], [1.36, 0.61, 0.64], [0.16, 9.16, 4.82], [3.01, 7.63, 6.2], [2.28, 4.74, 0.94], [8.57, 9.05, 10.45], [0.8, 8.58, 8.54], [6.04, 2.2, 1.32], [0.81, 8.29, 1.27], [9.96, 6.59, 6.49], [3.39, 7.7, 2.85], [9.77, 1.43, 8.7], [3.8, 9.39, 9.83], [9.34, 5.88, 10.12], [5.94, 6.24, 1.02], [3.99, 4.34, 7.4], [6.41, 0.55, 8.99], [9.94, 3.1, 1.32]], "O": [[0.93, 3.51, 5.18], [0.09, 9.61, 10.4], [9.12, 8.59, 6.03], [6.06, 5.46, 4.6], [10.06, 7.02, 8.55], [9.54, 7.45, 0.89], [9.19, 0.64, 4.72], [2.03, 9.18, 3.66], [1.64, 6.6, 2.09], [2.23, 3.91, 2.92], [1.52, 0.18, 5.4], [3.77, 6.56, 7.77], [5.3, 9.67, 8.13], [6.56, 2.61, 8.38], [5.64, 0.39, 2.34], [5.92, 5.05, 8.24], [4.16, 5.76, 1.95], [5.0, 1.55, 10.31], [2.03, 7.38, 9.81], [10.04, 9.19, 2.87], [2.73, 2.64, 0.47], [3.32, 5.0, 9.81], [4.05, 9.0, 4.86], [7.63, 10.62, 6.89], [10.09, 4.53, 7.0], [8.28, 4.29, 9.17], [7.66, 9.45, 1.75], [0.18, 4.74, 0.42], [0.99, 7.91, 6.39], [9.77, 4.09, 3.16], [7.93, 5.96, 6.25], [10.19, 6.78, 4.34], [2.65, 9.34, 7.87], [5.88, 7.58, 6.41], [1.98, 4.75, 7.22], [0.26, 1.32, 2.35], [4.13, 3.47, 5.49], [7.94, 8.68, 8.45], [8.23, 0.47, 9.9], [0.89, 2.24, 7.55], [10.13, 10.17, 7.81], [3.62, 2.5, 8.31], [5.3, 8.26, 2.13], [5.58, 3.27, 3.02], [7.26, 7.84, 4.28], [2.67, 0.62, 9.56], [7.5, 2.88, 5.19], [7.31, 6.89, 10.21], [4.61, 7.34, 10.0], [6.15, 4.05, 0.16], [2.6, 9.5, 0.99], [3.21, 0.95, 3.53], [5.78, 9.72, 0.01], [0.02, 1.95, 10.41], [3.95, 0.52, 5.88], [2.93, 6.35, 4.54], [7.62, 5.7, 2.16], [6.58, 0.63, 4.94], [8.07, 2.19, 1.96], [8.85, 2.02, 6.95]], "Si": [[8.01, 1.28, 5.67], [3.51, 2.03, 9.85], [8.74, 9.48, 7.29], [3.31, 6.52, 9.35], [6.0, 9.65, 1.62], [6.78, 6.71, 5.32], [2.94, 10.31, 4.58], [0.85, 3.7, 6.8], [6.65, 3.98, 9.27]]}}, "density": {"method": "The volume that VASP's r²SCAN+rVV10 gave after the learned potential's quench.", "known_error": "It was 4% from the measured density (root mean square) in 45 oxide glasses and dense films.", "g_per_cm3": 6.09}, "thermal_conductivity": {"method": "Calculated by the harmonic theory of Allen and Feldman, in r²SCAN+rVV10 without spin, by our plane-wave PAW DFT code. That relaxed the cell's atoms again at its volume, to 0.003 eV/Å, and found its force constants by perturbation theory, at 500 eV and Γ. They were interpolated to 4×4×4 wavevectors, with the long-ranged forces of the Born charges. A mode's diffusivity sums its couplings to the others by the heat flux, and we gave that sum's delta function a Gaussian's standard deviation of 1.1 meV, which is four spacings of the lower half of the modes. The modes have Bose–Einstein statistics, and the structure is frozen at every temperature. Anharmonicity, the long free paths of sound waves, any electrons' heat and a film's interfaces are left out.", "known_error": "It usually reads low, and it failed its check on films. For about 55 bulk oxide glasses at room temperature, it gave a median 0.8 of the measured value, and 0.65 to 1.1 for eight in ten. About a quarter of those were measured as diffusivities, which we multiplied by our own heat capacities. For 19 oxide and nitride films the median was 0.8 too, but that range was 0.5 to 1.6, and it predicted the changes between one laboratory's films no better than assuming none. In–Zn and In–Ga–Zn oxides read 0.45 to 0.75, and no oxide of Hf or Zr could be checked. Other temperatures are nearly unchecked, and the cold values can be much lower still, as Si₃N₄'s was at 100 K.", "at_300_k_w_per_m_k": 0.726, "along_x_y_and_z_at_300_k_w_per_m_k": [0.734, 0.732, 0.713], "by_temperature_w_per_m_k": {"100 K": 0.412, "150 K": 0.539, "200 K": 0.626, "250 K": 0.685, "300 K": 0.726, "400 K": 0.777, "500 K": 0.806, "600 K": 0.823}}, "dielectric_response": {"method": "Perturbation theory in r²SCAN+rVV10 by our DFT code, on a shifted 2×2×2 mesh, with the ions' part from the harmonic modes at Γ. One soft mode can dominate that part in a cell.", "known_error": "These weren't themselves checked against measurements. In 356 oxide cells both constants were a median 2% above those of a method in VASP, whose static constant erred by about 25% against measured oxides. That one was 1.6 to 1.8 times too high for five of nine films with much La or Zr, and only 0.4 to 0.6 of the four highest measured constants, those of Nb₂O₅, SrTa₂O₆, LaLuO₃ and a bismuth borate.", "electronic_dielectric_constant": 3.96, "static_dielectric_constant": 13.7, "mean_born_charges_e": {"In": 3.31, "O": -2.03, "Si": 3.26}}, "run_times": ["r²SCAN+rVV10 relaxation, perturbation theory with a field and Allen–Feldman sums in our DFT code (97 atoms): 462 s on 16 vCPUs (AMD EPYC)."]}